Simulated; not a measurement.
{"material": "amorphous Hf₀.₈Pr₀.₂O₁.₉ on GaN", "family": "amorphous insulators on GaN and silicon carbide", "design": {"channel": "GaN", "host": "Hf", "guest": "Pr", "share": 0.2, "nitrogen": 0}, "what": "one periodic stack of amorphous Hf₀.₈Pr₀.₂O₁.₉ and GaN(0001), with two interfaces", "formula": "Ga120Hf32Pr8H18N120O85", "method": "Quenched from the melt with the learned potential PET-MAD, and partly relaxed in r²SCAN (our DFT code) with the channel's inner planes held. The barriers use this stack's line-up, HSE06 edges for the channel, and dielectric-dependent PBE0 edges for the vibrating glass. The channel is two mirrored halves, whose backs are capped with hydrogen and face each other across a gap.", "check_against_measurements": {"summary": "Barriers for holes were compared with 18 photoemission values from three groups, mostly of simple oxides on GaN. A change of insulator within one group's values was 0.63 eV off, against 1.03 eV for predicting no change, but among the metal oxides alone it was hardly better than predicting no change. Barriers for electrons failed the same check (1.6 eV off, no better than no change), and oxynitrides, the interface's own dipole and the other properties are unchecked.", "properties": {"barrier for holes": {"bar": "missed, with an error in a change of 0.63 eV, where 0.5 was allowed and predicting no change gives 1.03", "least_change_taken_as_resolved": "0.65 eV"}}, "failed": {"barrier for electrons": "an error in a change of 1.63 eV, against a bar of 0.50 and 1.60 for predicting no change"}}, "known_limit": "Against 12 measured cases on GaN and SiC, ten of this method's conduction edges were within about 0.8 eV, as often high as low. MgO's was about 3 eV too low, and that of an oxide of Al and Ti 1.5 eV too high. So a change in the barrier for electrons between insulators was no better than predicting none. Where our DFT code holds a lanthanide's 4f shell in the core, it uses pslibrary's PAW files with an added f projector. That projector was set by agreement with VASP, so a repeat in VASP isn't wholly independent.", "caveats": ["The learned potential treated Pr as La. DFT has Pr with its 4f shell in the core, so the edges leave out any 4f levels.", "By our own rule, a cell is partly crystallised if its cations' strongest Bragg peak is over half a perfect crystal's. Glassy ones have 0.15 to 0.4 of it, and some lie between.", "The hybrid's gaps of these glasses can miss those of real films by about 2 eV either way. Silica's is 9.9 eV against a measured 8.9 (Afanas'ev and Stesmans, 2000), and MgO's barriers on GaN are 2.3 eV for holes and 0.1 for electrons, against a measured 1.2 and 2.8 (Supardan and colleagues, 2019)."], "against_photoemission": "This very pair wasn't compared. In the check's HfO₂ on GaN, the barrier for holes is 0.31 eV above the median of 2 series of measurements (whose values span 1.3 eV). This design may miss by another amount.", "quench_ps": 13.8, "partly_crystallised": false, "strongest_bragg_peak_of_the_cations": 0.214, "barriers_ev": {"electrons": 2.075, "holes": 0.871}, "r2scan_gap_at_one_k_point_ev": 2.19, "largest_force_left_ev_angstrom": 0.246, "structure_from_learned_potential": {"lattice_angstrom": [[9.567, 5.524, 0.0], [-9.567, 5.524, 0.0], [0.0, 0.0, 47.612]], "sites_fractional": [["Ga", 0.995, 0.4969, 0.59], ["Ga", 0.1654, 0.8348, 0.5898], ["Ga", 0.9953, 0.0005, 0.5876], ["Ga", 0.1633, 0.3275, 0.5911], ["Ga", 0.3298, 0.6658, 0.5811], ["Ga", 0.3283, 0.1602, 0.5907], ["Ga", 0.4967, 0.503, 0.5886], ["Ga", 0.6688, 0.8342, 0.5895], ["Ga", 0.4977, 0.9994, 0.5896], ["Ga", 0.6636, 0.3315, 0.5881], ["Ga", 0.8273, 0.6608, 0.5886], ["Ga", 0.8319, 0.1682, 0.5879], ["N", 0.1623, 0.6662, 0.5762], ["N", 0.331, 0.9972, 0.5753], ["N", 0.1646, 0.1638, 0.5757], ["N", 0.3272, 0.4967, 0.5757], ["N", 0.4996, 0.832, 0.5757], ["N", 0.4936, 0.3318, 0.5767], ["N", 0.6652, 0.6677, 0.5751], ["N", 0.8303, 0.0009, 0.5747], ["N", 0.6627, 0.1645, 0.5753], ["N", 0.8309, 0.4984, 0.5748], ["N", 0.996, 0.8308, 0.5763], ["N", 0.002, 0.3338, 0.5759], ["Ga", 0.1637, 0.6666, 0.5341], ["Ga", 0.333, 0.0001, 0.5349], ["Ga", 0.1669, 0.1664, 0.5349], ["Ga", 0.3323, 0.4972, 0.534], ["Ga", 0.5023, 0.8354, 0.534], ["Ga", 0.4988, 0.3324, 0.5352], ["Ga", 0.667, 0.6672, 0.5345], ["Ga", 0.8332, 0.0003, 0.5342], ["Ga", 0.6662, 0.1665, 0.5346], ["Ga", 0.833, 0.4999, 0.5344], ["Ga", 0.9993, 0.8329, 0.535], ["Ga", 0.0009, 0.3335, 0.5351], ["N", 0.0, 0.5, 0.5213], ["N", 0.1667, 0.8333, 0.5213], ["N", 0.0, 0.0, 0.5213], ["N", 0.1667, 0.3333, 0.5213], ["N", 0.3333, 0.6667, 0.5213], ["N", 0.3333, 0.1667, 0.5213], ["N", 0.5, 0.5, 0.5213], ["N", 0.6667, 0.8333, 0.5213], ["N", 0.5, 0.0, 0.5213], ["N", 0.6667, 0.3333, 0.5213], ["N", 0.8333, 0.6667, 0.5213], ["N", 0.8333, 0.1667, 0.5213], ["Ga", 0.0, 0.5, 0.4802], ["Ga", 0.1667, 0.8333, 0.4802], ["Ga", 0.0, 0.0, 0.4802], ["Ga", 0.1667, 0.3333, 0.4802], ["Ga", 0.3333, 0.6667, 0.4802], ["Ga", 0.3333, 0.1667, 0.4802], ["Ga", 0.5, 0.5, 0.4802], ["Ga", 0.6667, 0.8333, 0.4802], ["Ga", 0.5, 0.0, 0.4802], ["Ga", 0.6667, 0.3333, 0.4802], ["Ga", 0.8333, 0.6667, 0.4802], ["Ga", 0.8333, 0.1667, 0.4802], ["N", 0.1667, 0.6667, 0.4668], ["N", 0.3333, 1.0, 0.4668], ["N", 0.1667, 0.1667, 0.4668], ["N", 0.3333, 0.5, 0.4668], ["N", 0.5, 0.8333, 0.4668], ["N", 0.5, 0.3333, 0.4668], ["N", 0.6667, 0.6667, 0.4668], ["N", 0.8333, 1.0, 0.4668], ["N", 0.6667, 0.1667, 0.4668], ["N", 0.8333, 0.5, 0.4668], ["N", 0.0, 0.8333, 0.4668], ["N", 1.0, 0.3333, 0.4668], ["Ga", 0.1667, 0.6667, 0.4257], ["Ga", 0.3333, 1.0, 0.4257], ["Ga", 0.1667, 0.1667, 0.4257], ["Ga", 0.3333, 0.5, 0.4257], ["Ga", 0.5, 0.8333, 0.4257], ["Ga", 0.5, 0.3333, 0.4257], ["Ga", 0.6667, 0.6667, 0.4257], ["Ga", 0.8333, 1.0, 0.4257], ["Ga", 0.6667, 0.1667, 0.4257], ["Ga", 0.8333, 0.5, 0.4257], ["Ga", 0.0, 0.8333, 0.4257], ["Ga", 1.0, 0.3333, 0.4257], ["N", 0.0, 0.5, 0.4122], ["N", 0.1667, 0.8333, 0.4122], ["N", 0.0, 0.0, 0.4122], ["N", 0.1667, 0.3333, 0.4122], ["N", 0.3333, 0.6667, 0.4122], ["N", 0.3333, 0.1667, 0.4122], ["N", 0.5, 0.5, 0.4122], ["N", 0.6667, 0.8333, 0.4122], ["N", 0.5, 0.0, 0.4122], ["N", 0.6667, 0.3333, 0.4122], ["N", 0.8333, 0.6667, 0.4122], ["N", 0.8333, 0.1667, 0.4122], ["Ga", 0.0, 0.5, 0.3711], ["Ga", 0.1667, 0.8333, 0.3711], ["Ga", 0.0, 0.0, 0.3711], ["Ga", 0.1667, 0.3333, 0.3711], ["Ga", 0.3333, 0.6667, 0.3711], ["Ga", 0.3333, 0.1667, 0.3711], ["Ga", 0.5, 0.5, 0.3711], ["Ga", 0.6667, 0.8333, 0.3711], ["Ga", 0.5, 0.0, 0.3711], ["Ga", 0.6667, 0.3333, 0.3711], ["Ga", 0.8333, 0.6667, 0.3711], ["Ga", 0.8333, 0.1667, 0.3711], ["N", 0.1667, 0.6667, 0.3577], ["N", 0.3333, 1.0, 0.3577], ["N", 0.1667, 0.1667, 0.3577], ["N", 0.3333, 0.5, 0.3577], ["N", 0.5, 0.8333, 0.3577], ["N", 0.5, 0.3333, 0.3577], ["N", 0.6667, 0.6667, 0.3577], ["N", 0.8333, 1.0, 0.3577], ["N", 0.6667, 0.1667, 0.3577], ["N", 0.8333, 0.5, 0.3577], ["N", 0.0, 0.8333, 0.3577], ["N", 1.0, 0.3333, 0.3577], ["H", 0.3333, 1.0, 0.3362], ["H", 0.1667, 0.1667, 0.3362], ["H", 0.3333, 0.5, 0.3362], ["H", 0.5, 0.8333, 0.3362], ["H", 0.6667, 0.6667, 0.3362], ["H", 0.6667, 0.1667, 0.3362], ["H", 0.8333, 0.5, 0.3362], ["H", 0.0, 0.8333, 0.3362], ["H", 1.0, 0.3333, 0.3362], ["Ga", 0.9977, 0.4964, 0.0019], ["Ga", 0.1642, 0.831, 0.0013], ["Ga", 0.9972, 0.9964, 0.9996], ["Ga", 0.1654, 0.3341, 0.9988], ["Ga", 0.3315, 0.6629, 0.9973], ["Ga", 0.3326, 0.1655, 0.0081], ["Ga", 0.4978, 0.4975, 0.9987], ["Ga", 0.6605, 0.83, 0.0002], ["Ga", 0.4985, 0.0005, 0.9992], ["Ga", 0.6665, 0.3298, 0.9998], ["Ga", 0.8276, 0.6625, 0.9998], ["Ga", 0.8318, 0.1599, 0.0007], ["N", 0.1667, 0.665, 0.0131], ["N", 0.3291, 0.9969, 0.0146], ["N", 0.1643, 0.1661, 0.0131], ["N", 0.3334, 0.4989, 0.0127], ["N", 0.4934, 0.831, 0.0129], ["N", 0.5008, 0.3316, 0.0138], ["N", 0.663, 0.6634, 0.0132], ["N", 0.832, 0.9947, 0.0138], ["N", 0.6657, 0.1642, 0.0136], ["N", 0.8304, 0.498, 0.014], ["N", 0.9959, 0.8294, 0.0134], ["N", 0.9985, 0.3297, 0.0138], ["Ga", 0.1677, 0.6663, 0.0543], ["Ga", 0.3333, 0.9979, 0.0557], ["Ga", 0.1643, 0.1669, 0.0551], ["Ga", 0.3338, 0.5006, 0.0538], ["Ga", 0.4987, 0.8325, 0.0539], ["Ga", 0.5025, 0.3356, 0.0553], ["Ga", 0.6664, 0.6665, 0.0542], ["Ga", 0.8328, 0.9991, 0.0545], ["Ga", 0.6666, 0.1663, 0.0543], ["Ga", 0.8331, 0.5002, 0.0547], ["Ga", 0.999, 0.8326, 0.0544], ["Ga", 0.9998, 0.3327, 0.0546], ["N", 0.0, 0.5, 0.068], ["N", 0.1667, 0.8333, 0.068], ["N", 0.0, 0.0, 0.068], ["N", 0.1667, 0.3333, 0.068], ["N", 0.3333, 0.6667, 0.068], ["N", 0.3333, 0.1667, 0.068], ["N", 0.5, 0.5, 0.068], ["N", 0.6667, 0.8333, 0.068], ["N", 0.5, 0.0, 0.068], ["N", 0.6667, 0.3333, 0.068], ["N", 0.8333, 0.6667, 0.068], ["N", 0.8333, 0.1667, 0.068], ["Ga", 0.0, 0.5, 0.1091], ["Ga", 0.1667, 0.8333, 0.1091], ["Ga", 0.0, 0.0, 0.1091], ["Ga", 0.1667, 0.3333, 0.1091], ["Ga", 0.3333, 0.6667, 0.1091], ["Ga", 0.3333, 0.1667, 0.1091], ["Ga", 0.5, 0.5, 0.1091], ["Ga", 0.6667, 0.8333, 0.1091], ["Ga", 0.5, 0.0, 0.1091], ["Ga", 0.6667, 0.3333, 0.1091], ["Ga", 0.8333, 0.6667, 0.1091], ["Ga", 0.8333, 0.1667, 0.1091], ["N", 0.1667, 0.6667, 0.1225], ["N", 0.3333, 1.0, 0.1225], ["N", 0.1667, 0.1667, 0.1225], ["N", 0.3333, 0.5, 0.1225], ["N", 0.5, 0.8333, 0.1225], ["N", 0.5, 0.3333, 0.1225], ["N", 0.6667, 0.6667, 0.1225], ["N", 0.8333, 1.0, 0.1225], ["N", 0.6667, 0.1667, 0.1225], ["N", 0.8333, 0.5, 0.1225], ["N", 0.0, 0.8333, 0.1225], ["N", 1.0, 0.3333, 0.1225], ["Ga", 0.1667, 0.6667, 0.1636], ["Ga", 0.3333, 1.0, 0.1636], ["Ga", 0.1667, 0.1667, 0.1636], ["Ga", 0.3333, 0.5, 0.1636], ["Ga", 0.5, 0.8333, 0.1636], ["Ga", 0.5, 0.3333, 0.1636], ["Ga", 0.6667, 0.6667, 0.1636], ["Ga", 0.8333, 1.0, 0.1636], ["Ga", 0.6667, 0.1667, 0.1636], ["Ga", 0.8333, 0.5, 0.1636], ["Ga", 0.0, 0.8333, 0.1636], ["Ga", 1.0, 0.3333, 0.1636], ["N", 0.0, 0.5, 0.1771], ["N", 0.1667, 0.8333, 0.1771], ["N", 0.0, 0.0, 0.1771], ["N", 0.1667, 0.3333, 0.1771], ["N", 0.3333, 0.6667, 0.1771], ["N", 0.3333, 0.1667, 0.1771], ["N", 0.5, 0.5, 0.1771], ["N", 0.6667, 0.8333, 0.1771], ["N", 0.5, 0.0, 0.1771], ["N", 0.6667, 0.3333, 0.1771], ["N", 0.8333, 0.6667, 0.1771], ["N", 0.8333, 0.1667, 0.1771], ["Ga", 0.0, 0.5, 0.2182], ["Ga", 0.1667, 0.8333, 0.2182], ["Ga", 0.0, 0.0, 0.2182], ["Ga", 0.1667, 0.3333, 0.2182], ["Ga", 0.3333, 0.6667, 0.2182], ["Ga", 0.3333, 0.1667, 0.2182], ["Ga", 0.5, 0.5, 0.2182], ["Ga", 0.6667, 0.8333, 0.2182], ["Ga", 0.5, 0.0, 0.2182], ["Ga", 0.6667, 0.3333, 0.2182], ["Ga", 0.8333, 0.6667, 0.2182], ["Ga", 0.8333, 0.1667, 0.2182], ["N", 0.1667, 0.6667, 0.2316], ["N", 0.3333, 1.0, 0.2316], ["N", 0.1667, 0.1667, 0.2316], ["N", 0.3333, 0.5, 0.2316], ["N", 0.5, 0.8333, 0.2316], ["N", 0.5, 0.3333, 0.2316], ["N", 0.6667, 0.6667, 0.2316], ["N", 0.8333, 1.0, 0.2316], ["N", 0.6667, 0.1667, 0.2316], ["N", 0.8333, 0.5, 0.2316], ["N", 0.0, 0.8333, 0.2316], ["N", 1.0, 0.3333, 0.2316], ["H", 0.3333, 1.0, 0.2531], ["H", 0.1667, 0.1667, 0.2531], ["H", 0.3333, 0.5, 0.2531], ["H", 0.5, 0.8333, 0.2531], ["H", 0.6667, 0.6667, 0.2531], ["H", 0.6667, 0.1667, 0.2531], ["H", 0.8333, 0.5, 0.2531], ["H", 0.0, 0.8333, 0.2531], ["H", 1.0, 0.3333, 0.2531], ["O", 0.0576, 0.1245, 0.7348], ["O", 0.6968, 0.795, 0.792], ["O", 0.8788, 0.8072, 0.6807], ["O", 0.9983, 0.3603, 0.9142], ["O", 0.5323, 0.0548, 0.8577], ["Hf", 0.9807, 0.8335, 0.6453], ["O", 0.7817, 0.6016, 0.8308], ["O", 0.5534, 0.5985, 0.7356], ["O", 0.4697, 0.014, 0.9624], ["O", 0.0143, 0.8515, 0.9149], ["O", 0.6739, 0.3465, 0.6264], ["Hf", 0.1358, 0.8848, 0.8766], ["O", 0.7876, 0.1712, 0.6769], ["O", 0.121, 0.2412, 0.7875], ["Hf", 0.635, 0.0474, 0.7096], ["O", 0.6579, 0.363, 0.7936], ["Pr", 0.147, 0.6356, 0.6991], ["Hf", 0.0938, 0.4086, 0.7736], ["Hf", 0.825, 0.2962, 0.9404], ["O", 0.4839, 0.0747, 0.688], ["Hf", 0.3442, 0.9737, 0.655], ["O", 0.4648, 0.4757, 0.857], ["O", 0.482, 0.0189, 0.7997], ["O", 0.3155, 0.6492, 0.9581], ["O", 0.1385, 0.6354, 0.9157], ["O", 0.1701, 0.3476, 0.9609], ["O", 0.8423, 0.4964, 0.9176], ["O", 0.44, 0.7522, 0.7934], ["Hf", 0.3932, 0.8661, 0.7698], ["Pr", 0.0599, 0.651, 0.8231], ["O", 0.8357, 0.8559, 0.7328], ["O", 0.91, 0.0218, 0.815], ["Pr", 0.7938, 0.889, 0.9304], ["Hf", 0.0232, 0.9506, 0.7107], ["O", 0.6746, 0.6426, 0.9104], ["O", 0.8262, 0.6508, 0.96], ["Hf", 0.651, 0.4838, 0.9357], ["O", 0.8009, 0.3687, 0.8632], ["O", 0.2136, 0.3107, 0.6924], ["Hf", 0.0664, 0.7613, 0.7595], ["O", 0.4759, 0.4879, 0.8015], ["O", 0.5101, 0.5414, 0.6263], ["O", 0.1491, 0.8341, 0.6287], ["Hf", 0.6224, 0.4774, 0.6494], ["Pr", 0.5404, 0.3005, 0.7092], ["O", 0.512, 0.4737, 0.9613], ["O", 0.8847, 0.2733, 0.7755], ["O", 0.2537, 0.8671, 0.8458], ["O", 0.3055, 0.1192, 0.6285], ["O", 0.5301, 0.3322, 0.9025], ["Hf", 0.3819, 0.0583, 0.8303], ["Hf", 0.8054, 0.0201, 0.6531], ["Hf", 0.516, 0.6368, 0.7753], ["Hf", 0.2274, 0.2089, 0.6572], ["O", 0.7412, 0.4292, 0.6766], ["Hf", 0.3299, 0.4619, 0.7225], ["O", 0.8197, 0.6592, 0.6282], ["O", 0.1641, 0.9919, 0.6753], ["O", 0.6861, 0.3427, 0.9608], ["Hf", 0.1995, 0.4805, 0.9322], ["O", 0.646, 0.8294, 0.9623], ["O", 0.1782, 0.5181, 0.8083], ["Hf", 0.545, 0.6569, 0.8831], ["O", 0.2503, 0.0991, 0.8607], ["O", 0.6877, 0.7777, 0.8527], ["Hf", 0.9968, 0.2498, 0.7018], ["O", 0.2207, 0.1776, 0.9147], ["O", 0.2107, 0.8132, 0.7907], ["O", 0.4083, 0.6882, 0.8553], ["Hf", 0.2134, 0.1584, 0.7626], ["Hf", 0.3426, 0.2936, 0.8834], ["Hf", 0.6232, 0.2349, 0.8796], ["O", 0.3641, 0.2981, 0.7397], ["O", 0.2829, 0.9592, 0.9079], ["Hf", 0.752, 0.6641, 0.7152], ["O", 0.9907, 0.497, 0.9627], ["Pr", 0.4812, 0.7104, 0.6591], ["O", 0.9668, 0.9856, 0.627], ["O", 0.0097, 0.9139, 0.8476], ["O", 0.6175, 0.5931, 0.6821], ["Hf", 0.1089, 0.1133, 0.8291], ["O", 0.5809, 0.832, 0.9025], ["O", 0.9814, 0.4872, 0.6275], ["O", 0.0111, 0.6789, 0.8699], ["O", 0.9895, 0.5435, 0.769], ["O", 0.1162, 0.5045, 0.8595], ["O", 0.6528, 0.217, 0.7357], ["O", 0.3031, 0.7862, 0.6673], ["O", 0.8316, 0.1527, 0.9623], ["Pr", 0.4165, 0.8634, 0.9293], ["O", 0.1885, 0.2893, 0.852], ["Hf", 0.8377, 0.3484, 0.6523], ["O", 0.0153, 0.0002, 0.961], ["Hf", 0.9744, 0.4922, 0.886], ["O", 0.8303, 0.1269, 0.7255], ["O", 0.4762, 0.9785, 0.6272], ["Hf", 0.271, 0.4969, 0.8423], ["O", 0.3345, 0.4787, 0.9019], ["O", 0.3122, 0.5209, 0.7613], ["O", 0.1605, 0.9716, 0.7449], ["O", 0.6752, 0.8588, 0.6276], ["O", 0.6885, 0.1733, 0.9119], ["Hf", 0.8351, 0.8018, 0.8223], ["Hf", 0.5964, 0.4425, 0.8246], ["O", 0.1887, 0.3082, 0.6283], ["Pr", 0.5681, 0.8878, 0.8343], ["O", 0.9859, 0.088, 0.6777], ["Hf", 0.1688, 0.0071, 0.9366], ["O", 0.5637, 0.9249, 0.744], ["O", 0.3458, 0.6066, 0.6974], ["O", 0.1112, 0.4085, 0.7304], ["O", 0.9531, 0.7784, 0.7908], ["O", 0.2436, 0.7666, 0.7396], ["O", 0.2522, 0.105, 0.8031], ["O", 0.8306, 0.1754, 0.6265], ["O", 0.4378, 0.3183, 0.6657], ["O", 0.001, 0.4112, 0.6808], ["Hf", 0.7772, 0.3737, 0.763], ["O", 0.7393, 0.4976, 0.7358], ["Hf", 0.0039, 0.6622, 0.9409], ["Pr", 0.8327, 0.024, 0.7664], ["O", 0.6478, 0.9078, 0.6818], ["O", 0.9853, 0.7372, 0.7191], ["O", 0.5009, 0.2624, 0.8466], ["O", 0.156, 0.8354, 0.9618]]}, "structure_after_r2scan": {"lattice_angstrom": [[9.567, 5.524, 0.0], [-9.567, 5.524, 0.0], [0.0, 0.0, 47.612]], "sites_fractional": [["Ga", 0.0007, 0.5, 0.59], ["Ga", 0.172, 0.8376, 0.5901], ["Ga", 0.0001, 0.0024, 0.5881], ["Ga", 0.1683, 0.3293, 0.5917], ["Ga", 0.3339, 0.6678, 0.5818], ["Ga", 0.3336, 0.163, 0.5912], ["Ga", 0.5025, 0.5066, 0.5899], ["Ga", 0.6744, 0.8386, 0.59], ["Ga", 0.5035, 0.0038, 0.5899], ["Ga", 0.6695, 0.3347, 0.5891], ["Ga", 0.8329, 0.6642, 0.5891], ["Ga", 0.8373, 0.1722, 0.5881], ["N", 0.1672, 0.6692, 0.576], ["N", 0.3362, 0.0002, 0.5755], ["N", 0.1693, 0.1656, 0.576], ["N", 0.3327, 0.499, 0.5762], ["N", 0.5039, 0.8349, 0.5762], ["N", 0.4994, 0.3354, 0.5774], ["N", 0.6701, 0.671, 0.5756], ["N", 0.8358, 0.0045, 0.575], ["N", 0.6685, 0.1685, 0.5755], ["N", 0.8357, 0.5013, 0.5751], ["N", 0.0017, 0.8335, 0.5765], ["N", 0.0078, 0.3371, 0.576], ["Ga", 0.1643, 0.667, 0.5343], ["Ga", 0.3336, 0.0005, 0.5351], ["Ga", 0.1674, 0.1666, 0.5352], ["Ga", 0.3328, 0.4972, 0.5344], ["Ga", 0.5028, 0.8359, 0.5344], ["Ga", 0.4996, 0.3329, 0.5358], ["Ga", 0.6675, 0.6675, 0.535], ["Ga", 0.8339, 0.0008, 0.5345], ["Ga", 0.667, 0.1672, 0.5348], ["Ga", 0.8334, 0.5001, 0.5348], ["Ga", 0.0, 0.8332, 0.5352], ["Ga", 0.0017, 0.334, 0.5352], ["N", 0.0, 0.5, 0.5213], ["N", 0.1667, 0.8333, 0.5213], ["N", 0.0, 0.0, 0.5213], ["N", 0.1667, 0.3333, 0.5213], ["N", 0.3333, 0.6667, 0.5213], ["N", 0.3333, 0.1667, 0.5213], ["N", 0.5, 0.5, 0.5213], ["N", 0.6667, 0.8333, 0.5213], ["N", 0.5, 0.0, 0.5213], ["N", 0.6667, 0.3333, 0.5213], ["N", 0.8333, 0.6667, 0.5213], ["N", 0.8333, 0.1667, 0.5213], ["Ga", 0.0, 0.5, 0.4802], ["Ga", 0.1667, 0.8333, 0.4802], ["Ga", 0.0, 0.0, 0.4802], ["Ga", 0.1667, 0.3333, 0.4802], ["Ga", 0.3333, 0.6667, 0.4802], ["Ga", 0.3333, 0.1667, 0.4802], ["Ga", 0.5, 0.5, 0.4802], ["Ga", 0.6667, 0.8333, 0.4802], ["Ga", 0.5, 0.0, 0.4802], ["Ga", 0.6667, 0.3333, 0.4802], ["Ga", 0.8333, 0.6667, 0.4802], ["Ga", 0.8333, 0.1667, 0.4802], ["N", 0.1667, 0.6667, 0.4668], ["N", 0.3333, 1.0, 0.4668], ["N", 0.1667, 0.1667, 0.4668], ["N", 0.3333, 0.5, 0.4668], ["N", 0.5, 0.8333, 0.4668], ["N", 0.5, 0.3333, 0.4668], ["N", 0.6667, 0.6667, 0.4668], ["N", 0.8333, 1.0, 0.4668], ["N", 0.6667, 0.1667, 0.4668], ["N", 0.8333, 0.5, 0.4668], ["N", 0.0, 0.8333, 0.4668], ["N", 1.0, 0.3333, 0.4668], ["Ga", 0.1667, 0.6667, 0.4257], ["Ga", 0.3333, 1.0, 0.4257], ["Ga", 0.1667, 0.1667, 0.4257], ["Ga", 0.3333, 0.5, 0.4257], ["Ga", 0.5, 0.8333, 0.4257], ["Ga", 0.5, 0.3333, 0.4257], ["Ga", 0.6667, 0.6667, 0.4257], ["Ga", 0.8333, 1.0, 0.4257], ["Ga", 0.6667, 0.1667, 0.4257], ["Ga", 0.8333, 0.5, 0.4257], ["Ga", 0.0, 0.8333, 0.4257], ["Ga", 1.0, 0.3333, 0.4257], ["N", 0.0, 0.5, 0.4122], ["N", 0.1667, 0.8333, 0.4122], ["N", 0.0, 0.0, 0.4122], ["N", 0.1667, 0.3333, 0.4122], ["N", 0.3333, 0.6667, 0.4122], ["N", 0.3333, 0.1667, 0.4122], ["N", 0.5, 0.5, 0.4122], ["N", 0.6667, 0.8333, 0.4122], ["N", 0.5, 0.0, 0.4122], ["N", 0.6667, 0.3333, 0.4122], ["N", 0.8333, 0.6667, 0.4122], ["N", 0.8333, 0.1667, 0.4122], ["Ga", 0.0, 0.5, 0.3711], ["Ga", 0.1667, 0.8333, 0.3711], ["Ga", 0.0, 0.0, 0.3711], ["Ga", 0.1667, 0.3333, 0.3711], ["Ga", 0.3333, 0.6667, 0.3711], ["Ga", 0.3333, 0.1667, 0.3711], ["Ga", 0.5, 0.5, 0.3711], ["Ga", 0.6667, 0.8333, 0.3711], ["Ga", 0.5, 0.0, 0.3711], ["Ga", 0.6667, 0.3333, 0.3711], ["Ga", 0.8333, 0.6667, 0.3711], ["Ga", 0.8333, 0.1667, 0.3711], ["N", 0.1667, 0.6667, 0.3577], ["N", 0.3333, 1.0, 0.3577], ["N", 0.1667, 0.1667, 0.3577], ["N", 0.3333, 0.5, 0.3577], ["N", 0.5, 0.8333, 0.3577], ["N", 0.5, 0.3333, 0.3577], ["N", 0.6667, 0.6667, 0.3577], ["N", 0.8333, 1.0, 0.3577], ["N", 0.6667, 0.1667, 0.3577], ["N", 0.8333, 0.5, 0.3577], ["N", 0.0, 0.8333, 0.3577], ["N", 1.0, 0.3333, 0.3577], ["H", 0.3333, 1.0, 0.3362], ["H", 0.1667, 0.1667, 0.3362], ["H", 0.3333, 0.5, 0.3362], ["H", 0.5, 0.8333, 0.3362], ["H", 0.6667, 0.6667, 0.3362], ["H", 0.6667, 0.1667, 0.3362], ["H", 0.8333, 0.5, 0.3362], ["H", 0.0, 0.8333, 0.3362], ["H", 1.0, 0.3333, 0.3362], ["Ga", 0.9989, 0.495, 0.0016], ["Ga", 0.1608, 0.8248, 0.0033], ["Ga", 0.0055, 0.9976, 0.9982], ["Ga", 0.1655, 0.3353, 0.9989], ["Ga", 0.3329, 0.6643, 0.9956], ["Ga", 0.3326, 0.1675, 0.0076], ["Ga", 0.4997, 0.4989, 0.9975], ["Ga", 0.6633, 0.8365, 0.9987], ["Ga", 0.4872, 0.0033, 0.998], ["Ga", 0.6686, 0.331, 0.9995], ["Ga", 0.8298, 0.6641, 0.9995], ["Ga", 0.8326, 0.1601, 0.0015], ["N", 0.1686, 0.6608, 0.0138], ["N", 0.3244, 0.9968, 0.0155], ["N", 0.1656, 0.1689, 0.0134], ["N", 0.3363, 0.5016, 0.0121], ["N", 0.4937, 0.8362, 0.0112], ["N", 0.5025, 0.3332, 0.0133], ["N", 0.6638, 0.667, 0.0122], ["N", 0.8368, 0.9952, 0.0133], ["N", 0.6614, 0.1615, 0.0129], ["N", 0.8318, 0.499, 0.0137], ["N", 0.9952, 0.8282, 0.0142], ["N", 0.9985, 0.3294, 0.0144], ["Ga", 0.1679, 0.6649, 0.0544], ["Ga", 0.333, 0.9983, 0.056], ["Ga", 0.164, 0.167, 0.0549], ["Ga", 0.3342, 0.5012, 0.0532], ["Ga", 0.4984, 0.8332, 0.053], ["Ga", 0.5027, 0.336, 0.0549], ["Ga", 0.6665, 0.6672, 0.0535], ["Ga", 0.8337, 0.9986, 0.054], ["Ga", 0.6656, 0.1657, 0.054], ["Ga", 0.8335, 0.5006, 0.0544], ["Ga", 0.9983, 0.8326, 0.0546], ["Ga", 0.0001, 0.3329, 0.0547], ["N", 0.0, 0.5, 0.068], ["N", 0.1667, 0.8333, 0.068], ["N", 0.0, 0.0, 0.068], ["N", 0.1667, 0.3333, 0.068], ["N", 0.3333, 0.6667, 0.068], ["N", 0.3333, 0.1667, 0.068], ["N", 0.5, 0.5, 0.068], ["N", 0.6667, 0.8333, 0.068], ["N", 0.5, 0.0, 0.068], ["N", 0.6667, 0.3333, 0.068], ["N", 0.8333, 0.6667, 0.068], ["N", 0.8333, 0.1667, 0.068], ["Ga", 0.0, 0.5, 0.1091], ["Ga", 0.1667, 0.8333, 0.1091], ["Ga", 0.0, 0.0, 0.1091], ["Ga", 0.1667, 0.3333, 0.1091], ["Ga", 0.3333, 0.6667, 0.1091], ["Ga", 0.3333, 0.1667, 0.1091], ["Ga", 0.5, 0.5, 0.1091], ["Ga", 0.6667, 0.8333, 0.1091], ["Ga", 0.5, 0.0, 0.1091], ["Ga", 0.6667, 0.3333, 0.1091], ["Ga", 0.8333, 0.6667, 0.1091], ["Ga", 0.8333, 0.1667, 0.1091], ["N", 0.1667, 0.6667, 0.1225], ["N", 0.3333, 1.0, 0.1225], ["N", 0.1667, 0.1667, 0.1225], ["N", 0.3333, 0.5, 0.1225], ["N", 0.5, 0.8333, 0.1225], ["N", 0.5, 0.3333, 0.1225], ["N", 0.6667, 0.6667, 0.1225], ["N", 0.8333, 1.0, 0.1225], ["N", 0.6667, 0.1667, 0.1225], ["N", 0.8333, 0.5, 0.1225], ["N", 0.0, 0.8333, 0.1225], ["N", 1.0, 0.3333, 0.1225], ["Ga", 0.1667, 0.6667, 0.1636], ["Ga", 0.3333, 1.0, 0.1636], ["Ga", 0.1667, 0.1667, 0.1636], ["Ga", 0.3333, 0.5, 0.1636], ["Ga", 0.5, 0.8333, 0.1636], ["Ga", 0.5, 0.3333, 0.1636], ["Ga", 0.6667, 0.6667, 0.1636], ["Ga", 0.8333, 1.0, 0.1636], ["Ga", 0.6667, 0.1667, 0.1636], ["Ga", 0.8333, 0.5, 0.1636], ["Ga", 0.0, 0.8333, 0.1636], ["Ga", 1.0, 0.3333, 0.1636], ["N", 0.0, 0.5, 0.1771], ["N", 0.1667, 0.8333, 0.1771], ["N", 0.0, 0.0, 0.1771], ["N", 0.1667, 0.3333, 0.1771], ["N", 0.3333, 0.6667, 0.1771], ["N", 0.3333, 0.1667, 0.1771], ["N", 0.5, 0.5, 0.1771], ["N", 0.6667, 0.8333, 0.1771], ["N", 0.5, 0.0, 0.1771], ["N", 0.6667, 0.3333, 0.1771], ["N", 0.8333, 0.6667, 0.1771], ["N", 0.8333, 0.1667, 0.1771], ["Ga", 0.0, 0.5, 0.2182], ["Ga", 0.1667, 0.8333, 0.2182], ["Ga", 0.0, 0.0, 0.2182], ["Ga", 0.1667, 0.3333, 0.2182], ["Ga", 0.3333, 0.6667, 0.2182], ["Ga", 0.3333, 0.1667, 0.2182], ["Ga", 0.5, 0.5, 0.2182], ["Ga", 0.6667, 0.8333, 0.2182], ["Ga", 0.5, 0.0, 0.2182], ["Ga", 0.6667, 0.3333, 0.2182], ["Ga", 0.8333, 0.6667, 0.2182], ["Ga", 0.8333, 0.1667, 0.2182], ["N", 0.1667, 0.6667, 0.2316], ["N", 0.3333, 1.0, 0.2316], ["N", 0.1667, 0.1667, 0.2316], ["N", 0.3333, 0.5, 0.2316], ["N", 0.5, 0.8333, 0.2316], ["N", 0.5, 0.3333, 0.2316], ["N", 0.6667, 0.6667, 0.2316], ["N", 0.8333, 1.0, 0.2316], ["N", 0.6667, 0.1667, 0.2316], ["N", 0.8333, 0.5, 0.2316], ["N", 0.0, 0.8333, 0.2316], ["N", 1.0, 0.3333, 0.2316], ["H", 0.3333, 1.0, 0.2531], ["H", 0.1667, 0.1667, 0.2531], ["H", 0.3333, 0.5, 0.2531], ["H", 0.5, 0.8333, 0.2531], ["H", 0.6667, 0.6667, 0.2531], ["H", 0.6667, 0.1667, 0.2531], ["H", 0.8333, 0.5, 0.2531], ["H", 0.0, 0.8333, 0.2531], ["H", 1.0, 0.3333, 0.2531], ["O", 0.0871, 0.1262, 0.735], ["O", 0.7266, 0.7971, 0.7928], ["O", 0.9123, 0.8078, 0.6826], ["O", 0.9997, 0.3529, 0.9134], ["O", 0.5473, 0.0389, 0.859], ["Hf", 0.9958, 0.8353, 0.6454], ["O", 0.7533, 0.619, 0.8427], ["O", 0.5866, 0.6013, 0.737], ["O", 0.4252, 0.0197, 0.9619], ["O", 0.0508, 0.8402, 0.9162], ["O", 0.6892, 0.3547, 0.6273], ["Hf", 0.161, 0.8778, 0.8776], ["O", 0.8112, 0.1853, 0.6772], ["O", 0.1633, 0.2534, 0.7881], ["Hf", 0.6681, 0.0624, 0.7105], ["O", 0.7314, 0.4035, 0.7977], ["Pr", 0.1799, 0.6478, 0.7007], ["Hf", 0.133, 0.4159, 0.7759], ["Hf", 0.8322, 0.2934, 0.9395], ["O", 0.5108, 0.0859, 0.6899], ["Hf", 0.3685, 0.9883, 0.6568], ["O", 0.4833, 0.4636, 0.8607], ["O", 0.5281, 0.0295, 0.8003], ["O", 0.3349, 0.6601, 0.9561], ["O", 0.137, 0.6248, 0.9152], ["O", 0.1738, 0.3537, 0.9613], ["O", 0.8474, 0.486, 0.9178], ["O", 0.4708, 0.7576, 0.7932], ["Hf", 0.4347, 0.8783, 0.7699], ["Pr", 0.1183, 0.6565, 0.8236], ["O", 0.8675, 0.8549, 0.7343], ["O", 0.9636, 0.0175, 0.8086], ["Pr", 0.8289, 0.8559, 0.9326], ["Hf", 0.0566, 0.9507, 0.7127], ["O", 0.7108, 0.6346, 0.9083], ["O", 0.8322, 0.6569, 0.9595], ["Hf", 0.655, 0.4707, 0.9343], ["O", 0.8076, 0.3503, 0.8647], ["O", 0.2395, 0.3276, 0.6921], ["Hf", 0.1052, 0.7674, 0.7619], ["O", 0.5089, 0.4802, 0.8007], ["O", 0.5205, 0.547, 0.6277], ["O", 0.165, 0.8407, 0.6291], ["Hf", 0.6316, 0.4793, 0.6507], ["Pr", 0.5728, 0.3096, 0.7109], ["O", 0.5242, 0.479, 0.9602], ["O", 0.9212, 0.2773, 0.7765], ["O", 0.2817, 0.8579, 0.8477], ["O", 0.3188, 0.1274, 0.6291], ["O", 0.5418, 0.323, 0.9027], ["Hf", 0.4035, 0.0461, 0.8291], ["Hf", 0.8285, 0.035, 0.6528], ["Hf", 0.5457, 0.6351, 0.7765], ["Hf", 0.2403, 0.2137, 0.6581], ["O", 0.7614, 0.4434, 0.6776], ["Hf", 0.359, 0.471, 0.7229], ["O", 0.8321, 0.6667, 0.6286], ["O", 0.1913, 0.0041, 0.6768], ["O", 0.6918, 0.34, 0.9609], ["Hf", 0.2007, 0.481, 0.9316], ["O", 0.6612, 0.8537, 0.9606], ["O", 0.2183, 0.5102, 0.8128], ["Hf", 0.6292, 0.6763, 0.8743], ["O", 0.2823, 0.0952, 0.8629], ["O", 0.7607, 0.8486, 0.8523], ["Hf", 0.0271, 0.2663, 0.7015], ["O", 0.2623, 0.1604, 0.9204], ["O", 0.2588, 0.8458, 0.7924], ["O", 0.464, 0.6873, 0.8543], ["Hf", 0.2442, 0.1672, 0.763], ["Hf", 0.3453, 0.2825, 0.8877], ["Hf", 0.627, 0.2182, 0.8799], ["O", 0.3923, 0.3037, 0.7389], ["O", 0.3165, 0.9356, 0.9085], ["Hf", 0.7806, 0.6657, 0.7157], ["O", 0.9951, 0.4889, 0.9628], ["Pr", 0.5107, 0.7234, 0.661], ["O", 0.9775, 0.9868, 0.6274], ["O", 0.0437, 0.9205, 0.8482], ["O", 0.6398, 0.605, 0.6829], ["Hf", 0.1462, 0.115, 0.8291], ["O", 0.6305, 0.8209, 0.9017], ["O", 0.9981, 0.4986, 0.6276], ["O", 0.0222, 0.6746, 0.8668], ["O", 0.0374, 0.5505, 0.7714], ["O", 0.1416, 0.5153, 0.8623], ["O", 0.6812, 0.223, 0.7386], ["O", 0.3312, 0.8007, 0.6679], ["O", 0.8391, 0.1598, 0.9637], ["Pr", 0.4987, 0.8853, 0.9293], ["O", 0.2048, 0.279, 0.8539], ["Hf", 0.8577, 0.3615, 0.6531], ["O", 0.0461, 0.9883, 0.9612], ["Hf", 0.9812, 0.4902, 0.8849], ["O", 0.8638, 0.1414, 0.7251], ["O", 0.4962, 0.9997, 0.6276], ["Hf", 0.298, 0.4927, 0.8504], ["O", 0.3032, 0.4422, 0.9003], ["O", 0.3449, 0.5283, 0.7622], ["O", 0.1869, 0.9737, 0.7478], ["O", 0.6903, 0.8723, 0.6278], ["O", 0.6779, 0.1497, 0.9145], ["Hf", 0.8733, 0.8086, 0.8217], ["Hf", 0.6191, 0.4374, 0.8264], ["O", 0.1977, 0.3104, 0.6288], ["Pr", 0.6008, 0.8969, 0.8328], ["O", 0.0135, 0.1055, 0.676], ["Hf", 0.2374, 0.992, 0.9405], ["O", 0.6055, 0.9368, 0.7449], ["O", 0.3789, 0.6242, 0.7002], ["O", 0.1434, 0.4158, 0.7315], ["O", 0.9795, 0.7453, 0.796], ["O", 0.2762, 0.7699, 0.7424], ["O", 0.2908, 0.1132, 0.8033], ["O", 0.8475, 0.1885, 0.6265], ["O", 0.4564, 0.3206, 0.6678], ["O", 0.0223, 0.427, 0.6819], ["Hf", 0.8199, 0.384, 0.7647], ["O", 0.7768, 0.5038, 0.7368], ["Hf", 0.0108, 0.6583, 0.9401], ["Pr", 0.8585, 0.0254, 0.765], ["O", 0.6796, 0.9217, 0.6827], ["O", 0.0255, 0.743, 0.7212], ["O", 0.5294, 0.2485, 0.8434], ["O", 0.153, 0.8054, 0.9651]]}, "definitions": "The barrier for holes is the channel's valence edge less the insulator's, and that for electrons is the insulator's conduction edge less the channel's. By our own rule, the glass's valence edge passes over one filled level for every 20 anions, which in oxides usually puts it 0.2 to 0.7 eV under the highest, and with nitrogen can put it further. Its conduction edge passes over up to as many empty levels that are spread over fewer than ten atoms.", "run_times": ["r²SCAN and HSE06 on the channel's crystal in our DFT code (4 atoms): 11 s on 16 vCPUs (Intel Xeon).", "melt, quench and vibrations of the glass with PET-MAD, 6 runs (87 atoms): 1,270 to 1,957 s each on 4 vCPUs (AMD EPYC).", "r²SCAN relaxation of the glass in our DFT code, 6 runs (87 atoms): 166 to 411 s each on 16 vCPUs (AMD EPYC, Intel Xeon).", "levels of the glass in our DFT code, once with HSE06 and twice with dielectric-dependent PBE0, 6 runs (87 atoms): 377 to 955 s each on 16 vCPUs (AMD EPYC, Intel Xeon).", "melt and quench of the insulator on the channel with PET-MAD, 10 runs (293 atoms): 583 to 1,650 s each on 16 vCPUs (AMD EPYC, Intel Xeon).", "r²SCAN relaxation of the stack in our DFT code, 10 runs (383 atoms): 547 to 2,046 s each on 16 vCPUs (AMD EPYC, Intel Xeon)."]}